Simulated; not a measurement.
{"formula": "Ca5(PO4)3Cl", "space_group": "P6_3/m", "property": "orbital make-up of the electronic states", "method": {"name": "r²SCAN, with Löwdin's projections of the states", "program": "our DFT code", "known_error": "In our tests on 61 crystals, our DFT code and VASP agreed within 0.05 eV on a centre and 1 point on a share nine times in ten, but another choice of orbitals often changes a share by 10 to 60% of itself, and typically moves a centre by 0.1 eV, or by 0.3 for an early metal's d and 0.7 for a metal's p."}, "notes": ["Our DFT code projects the states on free atoms' orbitals, made orthogonal by Löwdin's method, and our own script averages over energy, so counts and shares are approximate.", "A shell's centre is the mean energy of the middle 80% of its filled states, over all its element's atoms, and its marks are the means around their 10% and 90% points. Its count includes its share of the bonds, so a formally empty shell has one too.", "What a shell has below the lowest energy that is counted, as in the 2s bands of N, O and F, is left out, so its count can be short.", "Energies are from the valence-band top, and states are counted down to −12 eV. A shell may have gaps between its marks, so its centre is a mean and needn't be a level. Weight in a distant band can pull a mark far out, and the centre too.", "The shares of the highest filled and the lowest empty state are means over any states that are degenerate with them. Those within 0.3 eV can differ, since a flatter band nearby can outweigh that state.", "The empty d shell of Ca is projected on for the shares, and not for the counts.", "The d shell of Ca is wide enough to take in part of the neighbours' states, so its weight in the filled states can be too high.", "The remaining notes are on the crystal's structure and ground state.", "The gap in r²SCAN is typically 20 to 30% too narrow, by our tests."], "caution": "Some of these results are doubtful; see the notes after them.", "values": {"filled_shells": {"P 3p": {"electrons_per_atom": 1.0, "centre_eV": -4.7, "lower_mark_eV": -5.2, "upper_mark_eV": -3.0}, "O 2p": {"electrons_per_atom": 5.2, "centre_eV": -2.38, "lower_mark_eV": -5.4, "upper_mark_eV": -0.4}, "Cl 3p": {"electrons_per_atom": 5.8, "centre_eV": -1.83, "lower_mark_eV": -3.0, "upper_mark_eV": -0.6}}, "shares_within_0.3_eV_of_the_valence_band_top_percent": {"O 2p": 91, "Cl 3p": 6, "Ca 3d": 2, "the rest": 1}, "shares_within_0.3_eV_of_the_conduction_band_bottom_percent": {"Ca 3d": 38, "O 2p": 3, "P 3p": 2, "the rest": 57}, "shares_of_the_highest_filled_state_percent": {"O 2p": 87, "Cl 3p": 11, "Ca 3d": 1, "the rest": 1}, "shares_of_the_lowest_empty_state_percent": {"Ca 3d": 12, "O 2p": 2, "P 3p": 2, "the rest": 85}}, "structure": {"cell": {"a": 9.709, "c": 6.674}, "sites": [["Ca", "4f", "1/3", "2/3", 0.0046], ["Ca", "6h", 0.2627, 0.0167, 0.25], ["P", "6h", 0.4121, 0.3792, 0.25], ["O", "6h", 0.1458, 0.6472, 0.25], ["O", "6h", 0.5344, 0.131, 0.25], ["O", "12i", 0.0855, 0.3554, 0.5644], ["Cl", "2b", 0, 0, 0]], "relaxed_in": "r²SCAN", "starting_structure": "a calculated one from the Materials Project"}, "ground_state": {"method": "r²SCAN", "program": "our DFT code", "energy_above_hull_meV_per_atom": 0, "magnetic_order": "none"}, "notes_on_the_results": {"notes": ["The rest of the states lies in shells that aren't named, such as most elements' outer s, or in no orbital, as between the atoms. At the conduction-band bottom it is so large that the named shells are a poor description. Most metals' empty p shells aren't projected on, so their neighbours' counts and shares take in part of that weight."]}, "run_times": {"this_property": ["Our DFT code, r²SCAN single point with density of states, 2 runs (42 atoms, 36 k-points, 441-point k-mesh for the density of states): 49 s each on 16 vCPUs (AMD EPYC).", "Of these, the runs added for the analysis of the shells (methods run: r²SCAN) used 13 vCPU-minutes.", "Of these, the runs added for the analysis of the band edges (methods run: r²SCAN) used 13 vCPU-minutes.", "A calculation may also rest on runs that weren't added for it."]}}